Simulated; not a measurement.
{"formula": "Mg2V2O7", "space_group": "C2/m", "property": "lattice thermal conductivity", "of": {"temperature_K": 300}, "method": {"name": "the phonons' Boltzmann equation with three-phonon, four-phonon and isotope scattering, and wave-like tunnelling between branches, on forces from r²SCAN", "program": "The DFT code, phono3py 4.13 and FourPhonon 1.3, with our own scripts for the force constants", "known_error": "In our tests near 300 K, some in PBEsol, crystals that were too anharmonic for this method or had imaginary modes came out at 0.3 to 4 times the measured value."}, "notes": ["The crystal is taken as perfectly ordered, and any mixing of its elements on one kind of site, as in a solid solution, would usually lower the conductivity, and greatly if their masses differ widely.", "An element's sites are numbered in the order in which the structure lists them.", "Wavevectors q are in the reciprocal axes of the conventional cell.", "The remaining notes are on the crystal's structure and ground state.", "In our tests on thirteen oxides of pentavalent V, the gap in r²SCAN was from 13% narrower than the measured one to 30% wider, and more often wider."], "caution": "Some of these results are doubtful; see the notes after them.", "values": {"conductivity_W_per_m_K": null}, "structure": {"cell": {"a": 6.379, "b": 8.611, "c": 4.94, "beta": 102.49}, "sites": [["Mg", "4g", 0, 0.315, 0], ["V", "4i", 0.2449, 0, 0.3963], ["O", "2c", 0, 0, 0.5], ["O", "4i", 0.4184, 0, 0.7222], ["O", "8j", 0.2302, 0.165, 0.2063]], "relaxed_in": "r²SCAN", "starting_structure": "a calculated one from the Alexandria database"}, "ground_state": {"method": "r²SCAN", "program": "dft", "energy_above_hull_meV_per_atom": 14, "magnetic_order": "none"}, "notes_on_the_results": {"notes": ["The conductivity isn't settled, since at 300 K the calculated widths of its phonons are on average 11.2% of their frequencies, and we trust this perturbation theory only up to 8%. The fitted force constants give no imaginary phonon.", "The solution itself came to 2.28 W/(m K), as a mean over directions. That and the figures below may be far off, and count as no values. In our tests, crystals that were too anharmonic mostly came out at 0.4 to 0.9 times their measured conductivities, but CuI at 4 times. The force constants were fitted to the forces in 128 randomly displaced supercells, with Born charges found by perturbation theory with r²SCAN.", "By direction, the solution came to 2.77 W/(m K) along a, 1.81 along b and 2.22 along c.", "The heat capacity is 2.51 MJ/(m³ K). In displacements as large as classical thermal motion's, the cubic forces are 15% of the harmonic ones. The strongest bonds set that figure, which says little of a loosely held atom. Over all the modes, most of which carry little heat, the phonons' widths are on average 11.2% of their frequencies. Four-phonon collisions make 26% of the scattering of those that carry the heat.", "Half of the heat is carried by phonons below 95 cm⁻¹, and nine tenths below 372, in a spectrum that reaches 1023 and whose widest gap runs from 518 to 648. Half is carried by free paths of over 2.1 nm, in modes that hold 2.3% of the heat capacity. Half is carried by phonons that are faster than 3.3 km/s, and half by those that live longer than 0.77 ps. These medians follow whichever modes still carry the heat, so more scattering can raise them.", "By frequency, in steps of 100 cm⁻¹ from zero, the shares of the heat are 52, 21, 11, 8, 3, 0 and 0%, with 5% above 700. By branch, counted from the lowest at each wavevector, the first 6 carry 16, 25, 16, 3, 4 and 3%, and the other 27 together 32%.", "These are the 8 modes with the largest shares of the heat on this mesh of 770 wavevectors, each with its number of equivalent wavevectors, its frequency, speed and lifetime, and their joint share: branch 1 at q = (0, 0, 1/11), ×2, 24 cm⁻¹, 4.8 km/s, 17 ps, 3.3%; branch 3 at q = (0, 1/5, 0), ×2, 52 cm⁻¹, 6.4 km/s, 6.3 ps, 3.0%; branch 1 at q = (0, 1/5, 1/11), ×4, 31 cm⁻¹, 3.2 km/s, 12 ps, 2.2%; branch 2 at q = (1/7, 0, 0), ×2, 29 cm⁻¹, 3.7 km/s, 14 ps, 2.1%; branch 3 at q = (0, 0, 1/11), ×2, 48 cm⁻¹, 7.3 km/s, 4.1 ps, 1.8%; branch 2 at q = (0, 0, 1/11), ×2, 26 cm⁻¹, 4.1 km/s, 12 ps, 1.7%; branch 1 at q = (0, 1/5, 0), ×2, 28 cm⁻¹, 3.5 km/s, 11 ps, 1.6%; branch 2 at q = (0, 1/5, 0), ×2, 33 cm⁻¹, 4.3 km/s, 6.8 ps, 1.5%. The modes nearest Γ also stand for the longer waves that the mesh misses, so their shares, and those of the lowest frequencies, depend on the mesh. The four-phonon rates are sampled at random, so the lifetime and share of a mode that is scattered mostly that way can be far off.", "It would be 31% higher without four-phonon scattering, the same with one isotope of each element, and the same by relaxation times, which treat every collision as resisting the flow. Tunnelling between modes gives 38% of it, or 0.87 W/(m K), which is left out of the shares of the heat above. Our own correction for the longest sound waves, which phono3py's mesh samples poorly, gives 7% of the conductivity. In grains of 100 nm, whose walls scatter every phonon, it is 2.13 W/(m K), or 93% as much. That includes 0.87 W/(m K) of tunnelling, which was calculated again with the walls' scattering added to the modes' widths. Of the heat in those grains, tunnelling aside, half is carried below 109 cm⁻¹ and nine tenths below 386, and the lowest three branches carry 53%. With tunnelling, the conductivity within such a grain is 2.65 W/(m K) along a, 1.65 along b and 2.07 along c. Tunnelling isn't calculated again for the mean values without four-phonon scattering and with one isotope of each element, but is held at 0.87 W/(m K).", "By the fitted force constants, the lowest optical mode at Γ is 74 cm⁻¹, with 65% of its kinetic energy on O (45% on O2 and 14% on O1) and 32% on V; and the lowest mode of the waves that double the cell, at q = (1/2, 1/2, 1/2), is 26 cm⁻¹, with 53% of its kinetic energy on O (27% on O1 and 21% on O2) and 43% on V. Under 40 cm⁻¹ the fit can be off by tens of cm⁻¹, and can hide a weak instability. A mode can be low because its atoms are heavy, so these shares needn't show which atom is held most loosely.", "At 300 K its phonons are strongly damped. Heat then also shifts their frequencies, which is left out, and can change the value by a third or more.", "A separate calculation of its harmonic spectrum, by frozen waves, found no imaginary mode at its own wavevectors.", "The remaining notes are on the crystal's structure and ground state.", "The crystal lies 14 meV per atom above another structure of this formula, a measured one (COD 9009746) in space group P2_1/c."]}, "run_times": {"this_property": ["Drawing of randomly displaced supercells: 2 s on 4 vCPUs (AMD EPYC).", "r²SCAN single point, 40 runs: from 6 s to 12 s (both of those: 55 atoms, 2×2×2 k-mesh) on 16 vCPUs (AMD EPYC), summing to 5.7 min.", "r²SCAN single point, 92 runs: from 8 s (33 atoms, 6 k-points) to 18 s (55 atoms, 6 k-points) on 4 vCPUs (AMD EPYC), summing to 20 min.", "r²SCAN DFPT permittivity and Born charges with their ground state (11 atoms, 80 k-points, further k-points of its own for the field's response): 9 s on 16 vCPUs (AMD EPYC).", "phono3py and FourPhonon, phonon Boltzmann transport with three-phonon scattering and randomly sampled four-phonon processes, after a fit of force constants to given forces (11 atoms, 770 three-phonon q-points): 8.6 min on 16 vCPUs (AMD EPYC).", "Together these used 5.2 vCPU-hours."]}}